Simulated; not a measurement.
{"formula": "Ni5RhPt4", "space_group": "P4/mmm", "property": "orbital make-up of the electronic states", "method": {"name": "r²SCAN, with Löwdin's projections of the states", "program": "our DFT code", "known_error": "In our tests on 61 crystals, our DFT code and VASP agreed within 0.05 eV on a centre and 1 point on a share nine times in ten, but another choice of orbitals often changes a share by 10 to 60% of itself, and typically moves a centre by 0.1 eV, or by 0.3 for an early metal's d and 0.7 for a metal's p."}, "notes": ["Our DFT code projects the states on free atoms' orbitals, made orthogonal by Löwdin's method, and our own script averages over energy, so counts and shares are approximate.", "A shell's centre is the mean energy of the middle 80% of its filled states, over all its element's atoms, and its marks are the means around their 10% and 90% points. Its count includes its share of the bonds, so a formally empty shell has one too.", "Energies are from the Fermi level, and states are counted down to −12 eV. A shell may have gaps between its marks, so its centre is a mean and needn't be a level. Weight in a distant band can pull a mark far out, and the centre too.", "Densities of states are of both spins, and are converged to about 5%, except beside narrow peaks and in dips. Those at the Fermi level are averaged over about 0.1 eV, so beside a steep edge they take in its tail.", "The rest of the states lies in shells that aren't named, such as most elements' outer s, or in no orbital, as between the atoms. Most metals' empty p shells aren't projected on, so their neighbours' counts and shares take in part of that weight.", "These states are calculated without spin–orbit coupling, which would split Pt 5d.", "The remaining notes are on the crystal's structure and ground state.", "The magnetic orders were compared without spin–orbit coupling, which is strong on Rh, and can change which is lowest.", "r²SCAN can give a metal moments that are too large, or that the real one lacks, and can choose the wrong order."], "values": {"filled_shells": {"Ni 3d": {"electrons_per_atom": 8.7, "centre_eV": -2.12, "lower_mark_eV": -4.4, "upper_mark_eV": -0.6}, "Rh 4d": {"electrons_per_atom": 8.3, "centre_eV": -2.88, "lower_mark_eV": -5.1, "upper_mark_eV": -0.6}, "Pt 5d": {"electrons_per_atom": 9.0, "centre_eV": -3.72, "lower_mark_eV": -6.1, "upper_mark_eV": -1.0}}, "states_at_the_fermi_level_per_eV_per_atom": 0.96, "mean_states_per_eV_per_atom_in_ranges_from_the_fermi_level": {"−1.5 to 0 eV": 1.68, "−0.3 to 0 eV": 1.09, "0 to 0.3 eV": 0.95, "0 to 1.5 eV": 0.67}, "shares_at_the_fermi_level_percent": {"Ni 3d": 60, "Pt 5d": 21, "Rh 4d": 8, "the rest": 10}, "states_at_the_fermi_level_per_eV_per_atom_of_its_element": {"Ni 3d": 1.15, "Rh 4d": 0.8, "Pt 5d": 0.51}}, "structure": {"cell": {"a": 2.694, "c": 17.907}, "sites": [["Ni", "1a", 0, 0, 0], ["Ni", "2g", 0, 0, 0.201], ["Ni", "2g", 0, 0, 0.4029], ["Rh", "1d", 0.5, 0.5, 0.5], ["Pt", "2h", 0.5, 0.5, 0.1008], ["Pt", "2h", 0.5, 0.5, 0.3009]], "relaxed_in": "r²SCAN", "starting_structure": "a calculated one from the Alexandria database"}, "ground_state": {"method": "r²SCAN", "program": "our DFT code", "energy_above_hull_meV_per_atom": 14, "magnetic_order": "ferromagnetic"}, "notes_on_the_results": {"notes": ["Within 1.5 eV of the Fermi level the density of states, per eV and atom and averaged over about 0.1 eV, is highest (2.31) at −1.25 eV. Within 1.5 eV of the Fermi level it is lowest (0.24) at the upper end of that range."]}, "run_times": {"this_property": ["Our DFT code, r²SCAN single point with density of states (10 atoms, 507 k-points, 2,304-point k-mesh for the density of states, spin-polarised): 87 s on 16 vCPUs (AMD EPYC)."]}}